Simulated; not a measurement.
{"material": "amorphous Sb₃₉Ge₂₂Se₃₉", "family": "selector and phase-change alloys", "design": {"base": "Sb", "second": "Se", "second_percent": 39, "third": "Ge", "third_percent": 22, "fourth": null, "fourth_percent": 0}, "nominal_atomic_percent": {"Ge": 22.0, "Sb": 39.0, "Se": 39.0}, "method": "One cell of this glass, which learned potentials quenched from the melt and DFT then relaxed. One cell's values scatter about the glass's. The melts were cooled under a load, which was chosen to bring six trial glasses near their measured densities. So fast a quench leaves more disorder than a real glass has, and the composition may really crystallise or unmix. The cells were relaxed in r²SCAN+rVV10 at one k-point, without spin, first by VASP and then more tightly by our DFT code, which moved this cell's atoms by up to 0.91 Å. The density, the neighbours, the spectrum and HSE06's levels are our DFT code's, of the cells as it left them. The moduli, the formation energy and any dielectric constant are VASP's, of the cells as VASP had left them. A cell counts as relaxed if no force is over 0.15 eV/Å. A learned potential proposes how the ions follow a strain or a field, and directions in which it slides are pinned. That can leave one cell's modulus a fifth too high. The moduli are Voigt's averages, an upper bound. Neighbours are counted within 0.4 Å of the sum of their covalent radii but not across four-membered rings, and their means are over the atoms. The mean bond length averages each kind of bond's median. The formation energy is from the elements' crystals and molecules, whose runs had their own cutoff and k-meshes, with no correction. The electrons' responses are plain r²SCAN's. The spectrum is our DFT code's, of independent electrons on a 2×2×2 mesh, with the empty bands raised by HSE06's shift. Tauc's line is fitted where α is 100,000 to 400,000 per cm. The index is at 1550 nm, from that spectrum alone. The index leaves out the defects' absorption, below the Tauc gap or under 0.25 eV in r²SCAN. A nearly gapless cell's index can be a fifth from the others'. In plain r²SCAN this cell's gap is 0.34 eV at Γ, but 0.06 eV on the spectrum's mesh, so a gap at Γ overstates its band gap.", "check_against_measurements": {"summary": "Against measurements on chalcogenide films and glasses, this method's mean error, and its root-mean-square error in a change, were: density 3% low and 4% (32 cases, and 1 with no value); Young's modulus 14% low and 20% (32 cases); index 7% high and 11% (18 cases); dielectric constant κ 4% high and 24% (8 cases, and 2 with no value); Tauc gap 22% low and 29% (27 cases). Over amorphous materials of all sorts, they were 1% high and 2% for 50 bond lengths, and 1% high and 13% for 53 coordination numbers. Between like materials the Tauc gap did no better than predicting no change. There were too few cases to judge dielectric constant κ. No formation energy or thermal conductivity was compared. The check didn't have our DFT code's relaxation, spectra and levels, so the errors with those are untested.", "properties": {"density": {"bar": "met", "least_change_taken_as_resolved": "10%"}, "Young's modulus": {"bar": "missed, with an error in a change of 20%, against a bar of 13% and 44% for predicting no change", "least_change_taken_as_resolved": "22%"}, "refractive index": {"bar": "missed, with an error in a change of 11%, against a bar of 3.5% and 22% for predicting no change", "least_change_taken_as_resolved": "13%"}, "mean bond length": {"bar": "missed, with an error in a change of 2.7% among films, against a bar of 2% and 22% for predicting no change", "least_change_taken_as_resolved": "4%"}, "mean coordination number": {"bar": "missed, with an error in a change of 13% (15% among films), against a bar of 10% and 69% for predicting no change", "least_change_taken_as_resolved": "17%"}}, "failed": {"Tauc gap, between like materials": "an error in a change of 29%, against a bar of 9% and 24% for predicting no change"}}, "atoms_in_the_cell": {"Ge": 22, "Sb": 38, "Se": 38}, "density_g_per_cm3": 5.301, "youngs_modulus_gpa": null, "mean_coordination": 2.918, "mean_bond_length_angstrom": 2.629, "formation_energy_ev_per_atom": -0.064, "refractive_index": null, "tauc_gap_ev": 0.578, "bulk_modulus_gpa": null, "shear_modulus_gpa": null, "hse06_gap_between_levels_at_gamma_ev": 0.484, "failures": ["It gave no response to a field. As VASP had left it, its gap in r²SCAN is under 0.25 eV on the spectrum's finer mesh, which is too narrow for a finite field, and its response is left out."], "structure_from_the_learned_potential": {"cubic_cell_side_angstrom": 14.239, "positions_angstrom": {"Ge": [[11.563, 5.719, 12.476], [13.396, 7.018, 9.636], [10.1, 3.937, 4.633], [13.898, 2.934, 9.22], [5.564, 9.636, 12.75], [9.497, 2.87, 12.237], [7.252, 1.763, 9.664], [11.689, 12.704, 11.662], [8.47, 4.905, 11.231], [10.829, 1.649, 1.983], [0.61, 8.261, 3.444], [7.104, 4.33, 7.417], [9.366, 6.978, 3.316], [6.732, 11.833, 6.514], [2.46, 8.163, 0.628], [11.111, 5.143, 8.226], [5.145, 4.9, 6.0], [0.542, 14.113, 6.798], [3.27, 12.382, 6.265], [9.279, 5.192, 6.591], [5.078, 13.096, 1.157], [3.471, 10.274, 4.814]], "Sb": [[1.663, 1.051, 0.45], [2.981, 6.571, 11.655], [6.053, 8.249, 6.411], [8.46, 10.377, 1.541], [0.875, 5.865, 0.414], [8.627, 13.347, 0.396], [12.611, 4.731, 4.239], [11.454, 13.401, 1.249], [7.788, 8.568, 11.707], [3.982, 10.77, 10.8], [13.484, 11.908, 3.959], [10.337, 6.629, 10.312], [3.115, 5.717, 7.535], [7.088, 1.821, 3.266], [8.603, 2.051, 0.502], [3.093, 13.021, 12.397], [11.811, 8.757, 5.561], [1.687, 9.167, 11.511], [9.915, 9.611, 13.36], [3.298, 2.75, 7.802], [12.065, 7.286, 3.057], [1.853, 10.836, 0.386], [9.054, 11.966, 8.864], [12.906, 11.135, 8.888], [2.139, 4.165, 3.706], [5.831, 13.826, 12.418], [4.854, 6.966, 9.516], [0.44, 1.934, 2.9], [1.09, 3.307, 12.989], [1.795, 12.549, 8.558], [4.224, 2.596, 5.022], [7.671, 6.184, 13.385], [5.574, 2.42, 13.108], [6.225, 4.361, 9.939], [12.696, 3.556, 1.62], [9.757, 1.323, 4.432], [4.258, 1.838, 1.334], [2.834, 0.547, 10.062]], "Se": [[0.748, 2.425, 7.076], [9.442, 12.01, 12.223], [3.031, 7.946, 2.922], [5.895, 10.626, 0.756], [12.356, 0.105, 13.226], [7.734, 2.025, 7.275], [1.942, 13.913, 4.902], [3.839, 4.392, 1.767], [14.044, 9.878, 1.656], [11.721, 13.475, 9.398], [11.856, 3.35, 12.393], [6.944, 13.458, 2.9], [12.937, 6.335, 7.27], [7.567, 8.014, 2.159], [12.631, 13.409, 6.095], [10.568, 9.873, 8.638], [6.767, 10.534, 8.49], [0.555, 4.933, 10.111], [10.123, 6.365, 0.037], [9.214, 0.946, 10.867], [3.421, 3.254, 11.785], [5.836, 14.04, 9.752], [3.56, 8.814, 6.852], [4.536, 7.529, 13.624], [8.632, 4.729, 2.947], [0.915, 8.658, 9.076], [5.283, 13.684, 6.412], [13.49, 7.034, 12.958], [13.154, 10.864, 11.513], [9.21, 7.515, 5.783], [0.249, 1.165, 10.692], [0.517, 10.016, 5.336], [3.098, 12.178, 2.307], [5.764, 6.534, 4.437], [11.101, 10.81, 3.965], [8.917, 12.656, 6.335], [6.236, 10.32, 4.706], [11.639, 2.823, 8.502]]}}, "structure_relaxed_by_dft": {"cubic_cell_side_angstrom": 14.244, "positions_angstrom": {"Ge": [[11.605, 5.589, 12.526], [13.424, 6.878, 9.691], [10.035, 4.065, 4.602], [13.84, 2.849, 9.209], [5.529, 9.429, 12.748], [9.498, 2.66, 12.33], [7.413, 1.853, 9.645], [11.617, 12.46, 11.662], [8.597, 4.729, 11.192], [10.738, 1.857, 1.89], [0.378, 8.735, 3.33], [7.136, 4.441, 7.478], [9.258, 7.041, 3.215], [6.749, 11.966, 6.572], [2.279, 8.097, 0.625], [11.156, 5.178, 8.215], [5.162, 4.999, 6.046], [0.618, 14.209, 6.704], [3.312, 12.402, 6.101], [9.303, 5.309, 6.609], [5.2, 13.096, 1.102], [3.638, 10.177, 4.863]], "Sb": [[1.721, 0.963, 0.686], [3.176, 6.462, 11.919], [6.058, 8.353, 6.657], [8.72, 10.128, 1.203], [0.943, 5.533, 0.399], [8.525, 13.846, 0.277], [12.543, 4.87, 4.12], [11.281, 13.537, 1.199], [7.659, 8.178, 11.655], [3.881, 10.635, 10.918], [13.362, 12.145, 4.029], [10.434, 6.594, 10.366], [3.108, 5.722, 7.635], [7.227, 1.669, 3.517], [8.374, 2.465, 0.698], [3.119, 13.024, 12.351], [11.718, 8.822, 5.593], [1.679, 8.953, 11.746], [10.002, 9.166, 13.025], [3.243, 2.763, 7.812], [12.094, 7.479, 3.024], [2.191, 10.899, 0.47], [9.006, 12.022, 9.034], [12.768, 10.888, 8.851], [2.069, 4.32, 3.719], [5.866, 13.937, 12.195], [4.849, 6.988, 9.604], [0.386, 2.045, 2.961], [1.0, 3.024, 13.066], [1.767, 12.485, 8.349], [4.112, 2.736, 5.05], [7.721, 5.887, 13.413], [5.491, 2.465, 13.026], [6.223, 4.414, 10.035], [12.723, 3.659, 1.537], [9.962, 1.423, 4.427], [4.348, 1.859, 1.363], [2.737, 0.458, 9.961]], "Se": [[0.704, 2.49, 7.019], [9.453, 11.625, 12.184], [2.652, 7.972, 3.011], [6.528, 11.05, 0.009], [12.29, 14.193, 13.131], [8.031, 2.216, 7.289], [1.931, 13.937, 4.737], [3.805, 4.426, 1.784], [14.126, 10.354, 1.5], [11.642, 13.25, 9.378], [11.883, 3.242, 12.369], [7.285, 13.382, 2.649], [13.019, 6.345, 7.276], [7.401, 8.123, 2.093], [12.644, 13.596, 6.172], [10.35, 9.803, 8.691], [6.586, 10.713, 8.571], [0.586, 4.779, 10.134], [10.157, 6.188, 0.126], [9.186, 0.7, 10.921], [3.234, 3.052, 11.741], [5.774, 0.003, 9.594], [3.582, 8.907, 7.072], [4.558, 7.477, 13.973], [8.336, 4.832, 3.122], [1.003, 8.483, 9.281], [5.298, 13.778, 6.187], [13.514, 6.894, 13.075], [13.178, 10.697, 11.445], [9.223, 7.655, 5.741], [0.113, 0.933, 10.497], [0.483, 10.255, 5.304], [3.56, 11.878, 2.473], [5.628, 6.762, 4.559], [11.042, 10.884, 4.013], [8.919, 12.849, 6.521], [6.319, 10.343, 4.831], [11.572, 2.822, 8.475]]}}, "structure_as_vasp_had_left_it": {"cubic_cell_side_angstrom": 14.234, "positions_angstrom": {"Ge": [[11.624, 5.67, 12.493], [13.406, 6.964, 9.633], [10.055, 3.951, 4.636], [13.858, 2.924, 9.199], [5.577, 9.545, 12.752], [9.527, 2.775, 12.243], [7.38, 1.817, 9.712], [11.665, 12.575, 11.598], [8.583, 4.825, 11.141], [10.735, 1.735, 1.887], [0.51, 8.465, 3.374], [7.109, 4.361, 7.475], [9.318, 6.956, 3.298], [6.683, 11.894, 6.52], [2.373, 8.139, 0.592], [11.151, 5.221, 8.186], [5.164, 4.924, 6.016], [0.534, 14.205, 6.729], [3.239, 12.377, 6.198], [9.269, 5.242, 6.602], [5.151, 13.094, 1.132], [3.504, 10.232, 4.789]], "Sb": [[1.755, 1.036, 0.633], [3.157, 6.492, 11.771], [6.014, 8.282, 6.508], [8.583, 10.282, 1.363], [0.94, 5.649, 0.432], [8.637, 13.381, 0.429], [12.549, 4.778, 4.165], [11.478, 13.443, 1.205], [7.763, 8.353, 11.679], [3.904, 10.692, 10.9], [13.41, 12.042, 3.936], [10.452, 6.671, 10.33], [3.116, 5.741, 7.573], [7.148, 1.747, 3.44], [8.402, 2.101, 0.483], [3.113, 13.024, 12.416], [11.756, 8.85, 5.571], [1.688, 9.005, 11.696], [9.992, 9.396, 13.19], [3.226, 2.764, 7.827], [12.028, 7.363, 3.043], [2.003, 10.921, 0.442], [8.961, 11.996, 8.947], [12.803, 10.938, 8.817], [2.07, 4.316, 3.75], [5.875, 13.878, 12.366], [4.886, 7.02, 9.515], [0.391, 2.044, 2.932], [1.04, 3.146, 13.065], [1.68, 12.541, 8.447], [4.103, 2.651, 5.052], [7.754, 5.997, 13.381], [5.601, 2.452, 13.055], [6.192, 4.417, 10.013], [12.661, 3.628, 1.533], [9.853, 1.317, 4.404], [4.363, 1.952, 1.393], [2.791, 0.51, 10.023]], "Se": [[0.69, 2.524, 7.007], [9.456, 11.828, 12.214], [2.903, 8.001, 2.931], [6.028, 10.65, 0.67], [12.351, 0.026, 13.118], [7.926, 2.105, 7.319], [1.891, 13.921, 4.801], [3.796, 4.495, 1.806], [14.05, 10.102, 1.566], [11.664, 13.309, 9.306], [11.899, 3.313, 12.348], [7.11, 13.388, 2.824], [13.008, 6.401, 7.218], [7.535, 8.016, 2.117], [12.598, 13.514, 6.079], [10.37, 9.823, 8.669], [6.617, 10.614, 8.512], [0.577, 4.88, 10.111], [10.189, 6.298, 0.089], [9.319, 0.819, 10.856], [3.279, 3.094, 11.754], [5.875, 14.097, 9.738], [3.521, 8.813, 6.912], [4.596, 7.501, 13.78], [8.488, 4.733, 3.022], [0.998, 8.571, 9.221], [5.242, 13.738, 6.308], [13.539, 6.973, 13.013], [13.146, 10.74, 11.429], [9.198, 7.579, 5.744], [0.168, 1.04, 10.535], [0.412, 10.122, 5.318], [3.288, 12.057, 2.435], [5.72, 6.621, 4.47], [11.027, 10.874, 3.921], [8.875, 12.724, 6.413], [6.201, 10.327, 4.731], [11.586, 2.873, 8.478]]}}, "electronic_dielectric_constant": null, "notes_on_the_results": {"why_null": "Values of refractive_index that aren't known to be sound are left out. Values of youngs_modulus_gpa, bulk_modulus_gpa and shear_modulus_gpa that aren't known to be sound are left out."}, "run_times": ["melt and quench on a learned NEP in LAMMPS, and an anneal on PET-MAD-S 1.6, 6 runs (98 to 102 atoms): 1,105 to 1,351 s each on 4 vCPUs (AMD EPYC).", "r²SCAN+rVV10 relaxation in our DFT code, 6 runs (98 to 102 atoms): 116 to 331 s each on 8 vCPUs (AMD EPYC).", "r²SCAN optical spectrum and HSE06 levels in our DFT code, 6 runs (98 to 102 atoms): 136 to 243 s each on 16 vCPUs (AMD EPYC)."]}